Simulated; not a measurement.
{"material": "amorphous SiO₂/largely crystalline HfO₂ with an oxide layer of Gd, at 10.9×10¹⁴ cations/cm²", "family": "thinner and thicker dipole layers between amorphous silica and largely crystalline hafnia", "design": {"dopant": "Gd", "codopant": null, "share": 50, "cations": 12}, "added_cations_1e14_per_cm2": {"Gd": 10.88}, "method": "Learned potentials made this structure. NEP89 quenched the two films, and PET-MAD relaxed them, and then, with every mass set to 25 u, melted the middle of the stack at 5000 K, held it at 3200 K for 4.5 ps, cooled it to 1400 K in 9 ps and then to 100 K, and relaxed it. r²SCAN in VASP at 420 eV (PAW, Γ point, dipole correction) then relaxed it for up to 12 steps, towards 0.12 eV/Å. Atoms tagged 0 stayed where the potentials put them, and those tagged 2 moved as one body. A threshold shift is the vacuum step of a blank, which is the same stack with a layer of HfO₂, less this stack's. The learned potential is poor for open 4f shells, so it melted Y in place of Gd, and only the DFT relaxation tells the two apart. There Gd is trivalent, with its 4f electrons held in the core, so their levels are left out of the gap. Our DFT code has no PAW file of Eu, Gd or Yb with 4f in the core, so VASP calculated these cells. The undoped ones are our DFT code's. The blank's layer has as many cations as this one. What HSE06 adds to the blank is taken from a blank with eight. No cell was tested for whether bonds still join the silica to the hafnia.", "check_against_measurements": "At this dose the method failed its check. With La, Al and Y, mean shifts from the blank were 0.37 V off, where predicting no shift gives 0.29, though the three came out in the measured order. From the stack with no layer, which wasn't the check's zero, they were 0.20 V off. The measured values were interpolated or scaled from other doses, and the other elements and quantities are unchecked at this one. Measured with Gd alone, in other stacks: about −0.35 V from a cap of unknown dose, though +0.11 V without the gate's silicon overlayer (Caraveo-Frescas et al., Applied Physics Letters, 2012).", "limits": "There is no silicon channel, gate metal or fixed charge, and the layer was put at the interface by hand. The potentials have no explicit long-range electrostatics. PET-MAD's energies favour large dipoles more than r²SCAN's do, so it probably exaggerates differences between layers. The slab's free faces can set its gap. The melt's height is fixed by an assumed volume for each oxide, which the added thickness mostly repeats.", "note": "This is one small glass. Its step scatters from glass to glass by 0.6 to 1.2 V, depending on the layer, so only the mean of many is a prediction. A state's shares are of its weight inside VASP's PAW spheres, and another division would give other shares.", "zero_of_the_shifts": "The blank only adds HfO₂ to HfO₂, which should shift nothing, yet its vacuum step lies 0.41 ± 0.05 V from that of the stack with no layer, for an unknown cause. So the zero of these shifts is unsure by about that much, and those from the blank were mostly more negative than the measured ones.", "threshold_shift_of_all_cells_V": {"mean": -0.701, "standard_error": 0.078, "cells": 128, "mean_from_the_stack_with_no_layer": -0.291}, "r2SCAN": {"vacuum_step_hafnia_less_silica_eV": 1.101, "slab_gap_eV": 3.08, "highest_filled_state_shares": {"O": 0.95, "Si": 0.0, "Hf": 0.05, "Gd": 0.0}, "lowest_empty_state_shares": {"O": 0.49, "Si": 0.3, "Hf": 0.0, "Gd": 0.2}, "threshold_shift_V": -2.709, "largest_force_left_eV_per_angstrom": 0.202, "dopants": {"Gd": {"effective_coordination_number": 5.12, "oxygen_bond_angstrom": 2.269, "share_of_its_oxygens_on_Si": 0.42, "share_of_its_oxygens_on_Hf": 0.57}}, "Si_O_Si_bridges": 40, "oxygens_on_one_Si": 16, "O_O_bonds": 0}, "structure_from_the_learned_potentials": {"cell_angstrom": [10.5, 10.5, 31.0], "elements": "O Si O O O O Si O O O Si O O O Si O O Si O Si O Si O O O Si O Si Si O Si Si O O O O Si O O O O O Si O O O O O Si Si Si Si O O O O O O O O Si O O Si Si Si O O Si O Si O Hf O O O Hf Hf Hf O O O Hf Hf O O O Hf Hf O O Hf O O O O Hf O O Hf Hf Hf O O O O O O Hf O Hf O O O O O Hf O Hf Hf O Hf O Hf O O O O O O Hf O Hf O O O O O Hf Hf O O O O Gd Gd O O O O Gd O Gd O Gd O O O O Gd Gd O Gd O Gd O Gd O Gd Gd O O O O", "tags": "101011110110010110111010100010111101110000100001001010100100000101101100222222211122122112121111122112221122211121212121212121212211221212111211111111111111111111111111111111", "positions_angstrom": [[2.627, 7.825, 10.647], [9.276, 6.598, 8.926], [1.347, 10.034, 10.55], [2.996, 5.014, 5.208], [6.394, 3.131, 13.477], [10.218, 7.332, 15.924], [10.36, 9.63, 13.775], [0.431, 8.49, 12.813], [1.563, 6.036, 6.94], [9.012, 6.324, 10.528], [0.2, 0.479, 11.161], [9.256, 2.443, 7.493], [2.486, 1.594, 8.933], [0.995, 8.801, 17.747], [8.118, 1.306, 7.382], [9.231, 0.239, 10.48], [5.346, 7.879, 11.481], [5.619, 5.34, 8.48], [3.916, 10.039, 11.565], [2.901, 9.39, 10.47], [7.495, 1.954, 11.391], [3.418, 9.474, 7.463], [6.233, 4.687, 19.242], [8.483, 7.932, 8.407], [5.696, 9.736, 13.49], [4.455, 5.193, 5.911], [5.246, 6.572, 5.549], [1.819, 4.564, 6.276], [5.428, 9.48, 11.942], [4.248, 5.209, 7.569], [5.758, 6.159, 16.353], [1.687, 2.763, 9.73], [4.063, 5.55, 12.163], [8.852, 9.385, 14.257], [0.328, 7.123, 8.872], [6.745, 5.878, 12.131], [0.916, 8.445, 16.162], [2.754, 3.733, 10.477], [0.644, 3.569, 8.78], [4.739, 2.2, 7.626], [10.146, 8.079, 6.498], [4.772, 8.794, 6.887], [8.326, 5.704, 11.967], [6.522, 4.073, 7.96], [7.016, 1.912, 6.348], [3.622, 9.763, 9.065], [6.17, 6.789, 8.007], [6.572, 10.102, 10.874], [5.922, 2.996, 6.869], [5.887, 7.631, 6.634], [7.62, 0.732, 10.359], [8.675, 8.676, 6.982], [1.393, 5.121, 12.131], [8.685, 10.321, 7.03], [0.723, 2.05, 10.884], [0.257, 4.085, 6.173], [2.465, 3.141, 6.797], [9.072, 6.404, 13.175], [2.119, 8.528, 7.316], [7.323, 1.287, 8.797], [10.026, 3.853, 7.626], [3.101, 0.407, 6.73], [5.366, 3.873, 5.609], [5.33, 6.283, 11.445], [0.922, 7.451, 7.378], [7.755, 2.844, 12.715], [8.657, 4.108, 11.983], [9.201, 5.213, 8.027], [2.892, 4.442, 11.972], [5.385, 5.47, 10.037], [3.167, 1.871, 7.478], [7.318, 8.254, 6.144], [9.713, 2.46, 24.262], [8.358, 9.464, 25.722], [3.107, 5.96, 25.732], [8.358, 5.96, 25.724], [9.726, 5.959, 24.255], [7.056, 4.207, 25.361], [9.726, 9.461, 24.253], [4.005, 4.38, 20.31], [2.286, 5.706, 17.952], [6.762, 7.825, 20.39], [1.811, 7.71, 25.362], [7.063, 7.71, 25.354], [8.995, 5.325, 19.828], [8.299, 0.724, 23.772], [5.908, 2.462, 25.79], [8.396, 4.108, 21.535], [8.329, 7.596, 21.613], [3.05, 4.202, 23.781], [4.361, 6.222, 22.158], [1.803, 0.712, 25.369], [9.635, 5.964, 22.133], [1.8, 6.007, 21.88], [9.627, 2.52, 22.134], [8.944, 9.484, 22.163], [5.576, 6.105, 20.564], [0.655, 2.46, 25.792], [5.578, 4.208, 23.977], [3.485, 1.089, 17.907], [0.356, 6.1, 20.43], [4.473, 5.96, 24.26], [0.33, 4.208, 23.979], [5.918, 5.965, 25.782], [4.184, 9.407, 22.146], [7.087, 2.614, 21.897], [3.062, 7.712, 23.778], [5.577, 0.714, 23.977], [4.461, 2.462, 24.269], [9.965, 1.326, 17.419], [0.574, 9.474, 19.732], [9.892, 4.386, 17.321], [5.919, 9.459, 25.784], [6.676, 9.932, 17.434], [5.588, 7.712, 23.966], [1.822, 0.456, 19.099], [7.056, 0.713, 25.361], [8.422, 2.872, 19.646], [4.473, 9.462, 24.262], [8.418, 0.922, 21.605], [3.099, 2.463, 25.75], [2.969, 7.753, 21.644], [8.3, 4.201, 23.773], [2.565, 4.012, 21.638], [0.666, 5.964, 25.786], [1.077, 4.281, 20.148], [3.107, 9.463, 25.734], [6.939, 0.487, 20.249], [0.329, 0.714, 23.978], [3.048, 0.724, 23.783], [8.038, 4.434, 18.228], [1.74, 7.591, 19.821], [1.805, 4.207, 25.368], [8.35, 2.462, 25.741], [4.186, 7.632, 19.92], [0.34, 7.711, 23.969], [2.378, 2.761, 17.751], [8.313, 7.712, 23.768], [2.975, 0.626, 21.605], [2.964, 7.608, 18.097], [3.946, 9.439, 17.649], [0.665, 9.458, 25.785], [4.953, 4.764, 15.892], [1.643, 9.518, 21.481], [0.955, 5.441, 16.306], [0.406, 3.222, 12.985], [1.75, 2.175, 21.265], [7.077, 5.712, 21.804], [2.277, 7.547, 16.027], [2.968, 3.309, 13.12], [4.635, 2.939, 14.653], [0.662, 3.798, 14.929], [9.482, 2.676, 15.925], [4.128, 2.406, 22.145], [8.01, 1.022, 18.284], [0.795, 9.71, 15.135], [9.703, 0.452, 20.002], [7.632, 2.834, 17.024], [8.94, 2.377, 13.72], [5.542, 2.449, 20.433], [4.019, 4.313, 18.084], [0.146, 0.514, 12.808], [5.295, 9.654, 15.746], [5.968, 7.421, 15.325], [5.596, 9.412, 19.392], [4.987, 2.334, 18.274], [8.247, 7.432, 14.934], [7.333, 5.831, 16.728], [0.56, 2.316, 19.196], [0.804, 7.108, 11.377], [4.232, 1.143, 15.87], [4.208, 0.617, 19.978], [4.822, 6.628, 17.618], [9.731, 7.908, 20.186]]}, "structure_after_r2SCAN": {"cell_angstrom": [10.5, 10.5, 31.0], "elements": "O Si O O O O Si O O O Si O O O Si O O Si O Si O Si O O O Si O Si Si O Si Si O O O O Si O O O O O Si O O O O O Si Si Si Si O O O O O O O O Si O O Si Si Si O O Si O Si O Hf O O O Hf Hf Hf O O O Hf Hf O O O Hf Hf O O Hf O O O O Hf O O Hf Hf Hf O O O O O O Hf O Hf O O O O O Hf O Hf Hf O Hf O Hf O O O O O O Hf O Hf O O O O O Hf Hf O O O O Gd Gd O O O O Gd O Gd O Gd O O O O Gd Gd O Gd O Gd O Gd O Gd Gd O O O O", "tags": "101011110110010110111010100010111101110000100001001010100100000101101100222222211122122112121111122112221122211121212121212121212211221212111211111111111111111111111111111111", "positions_angstrom": [[2.593, 7.792, 10.614], [9.276, 6.598, 8.926], [1.304, 9.987, 10.438], [2.996, 5.014, 5.208], [6.457, 3.175, 13.452], [9.814, 7.792, 15.839], [10.27, 9.756, 13.627], [0.615, 8.568, 12.944], [1.563, 6.036, 6.94], [8.976, 6.314, 10.496], [0.18, 0.481, 11.012], [9.256, 2.443, 7.493], [2.486, 1.594, 8.933], [0.646, 9.205, 17.703], [8.118, 1.306, 7.382], [9.208, 0.2, 10.366], [5.341, 7.916, 11.462], [5.619, 5.34, 8.48], [3.856, 10.032, 11.542], [2.865, 9.356, 10.448], [7.54, 1.965, 11.344], [3.418, 9.474, 7.463], [5.943, 5.057, 18.964], [8.483, 7.932, 8.407], [5.665, 9.846, 13.436], [4.455, 5.193, 5.911], [5.246, 6.572, 5.549], [1.819, 4.564, 6.276], [5.392, 9.526, 11.911], [4.248, 5.209, 7.569], [5.423, 6.416, 16.124], [1.705, 2.78, 9.716], [4.092, 5.568, 12.136], [8.701, 9.469, 13.73], [0.328, 7.123, 8.872], [6.774, 5.968, 12.178], [0.528, 8.871, 16.136], [2.784, 3.73, 10.457], [0.644, 3.569, 8.78], [4.739, 2.2, 7.626], [10.146, 8.079, 6.498], [4.772, 8.794, 6.887], [8.347, 5.722, 11.961], [6.522, 4.073, 7.96], [7.016, 1.912, 6.348], [3.622, 9.763, 9.065], [6.17, 6.789, 8.007], [6.523, 10.125, 10.82], [5.922, 2.996, 6.869], [5.887, 7.631, 6.634], [7.608, 0.724, 10.344], [8.675, 8.676, 6.982], [1.426, 5.104, 12.097], [8.685, 10.321, 7.03], [0.7, 2.036, 10.766], [0.257, 4.085, 6.173], [2.465, 3.141, 6.797], [9.154, 6.503, 13.084], [2.119, 8.528, 7.316], [7.323, 1.287, 8.797], [10.026, 3.853, 7.626], [3.101, 0.407, 6.73], [5.366, 3.873, 5.609], [5.357, 6.32, 11.455], [0.922, 7.451, 7.378], [7.797, 2.844, 12.675], [8.654, 4.139, 11.972], [9.201, 5.213, 8.027], [2.931, 4.452, 11.959], [5.454, 5.49, 10.044], [3.167, 1.871, 7.478], [7.318, 8.254, 6.144], [9.509, 2.803, 23.996], [8.154, 9.807, 25.457], [2.903, 6.303, 25.467], [8.153, 6.303, 25.458], [9.522, 6.302, 23.99], [6.852, 4.551, 25.096], [9.521, 9.804, 23.988], [3.766, 4.726, 20.086], [1.845, 6.088, 17.761], [6.504, 8.127, 20.201], [1.607, 8.053, 25.097], [6.858, 8.054, 25.088], [8.8, 5.559, 19.579], [8.095, 1.067, 23.507], [5.704, 2.805, 25.525], [8.152, 4.434, 21.321], [8.09, 7.914, 21.386], [2.845, 4.546, 23.516], [4.124, 6.539, 21.926], [1.599, 1.055, 25.104], [9.399, 6.294, 21.873], [1.558, 6.337, 21.663], [9.387, 2.851, 21.839], [8.759, 9.806, 21.893], [5.332, 6.415, 20.349], [0.451, 2.803, 25.526], [5.374, 4.551, 23.712], [3.157, 1.379, 17.763], [0.135, 6.402, 20.198], [4.269, 6.304, 23.994], [0.126, 4.551, 23.714], [5.714, 6.308, 25.516], [3.982, 9.746, 21.811], [6.847, 2.948, 21.693], [2.858, 8.056, 23.512], [5.373, 1.057, 23.712], [4.257, 2.805, 24.003], [9.726, 1.6, 17.296], [0.264, 9.794, 19.721], [9.536, 4.82, 17.009], [5.715, 9.802, 25.518], [6.321, 10.144, 17.243], [5.384, 8.055, 23.7], [1.577, 0.756, 19.163], [6.852, 1.056, 25.095], [8.048, 3.179, 19.395], [4.269, 9.805, 23.996], [8.137, 1.259, 21.402], [2.895, 2.806, 25.485], [2.727, 8.074, 21.442], [8.096, 4.544, 23.508], [2.348, 4.359, 21.449], [0.462, 6.307, 25.521], [0.91, 4.613, 19.94], [2.903, 9.806, 25.468], [6.67, 0.805, 20.067], [0.125, 1.058, 23.713], [2.844, 1.067, 23.517], [7.747, 4.74, 18.01], [1.478, 7.968, 19.694], [1.6, 4.55, 25.103], [8.146, 2.805, 25.476], [3.911, 7.855, 19.686], [0.136, 8.054, 23.704], [2.014, 3.002, 17.633], [8.109, 8.056, 23.503], [2.7, 0.976, 21.353], [2.62, 7.954, 17.961], [3.565, 9.75, 17.591], [0.461, 9.801, 25.519], [4.64, 5.01, 15.723], [1.389, 9.825, 21.416], [0.619, 5.877, 16.002], [0.547, 3.101, 13.001], [1.485, 2.543, 21.197], [6.853, 6.021, 21.546], [1.909, 8.017, 15.905], [3.021, 3.308, 13.09], [4.69, 3.028, 14.723], [0.582, 4.026, 14.821], [9.299, 2.962, 15.799], [3.9, 2.748, 21.886], [7.712, 1.269, 18.062], [0.394, 10.13, 15.101], [9.398, 0.784, 19.825], [7.348, 3.124, 16.778], [8.993, 2.326, 13.624], [5.326, 2.832, 20.154], [3.593, 4.625, 17.877], [0.155, 0.56, 12.636], [4.875, 9.726, 15.669], [5.637, 7.564, 14.984], [5.265, 9.728, 19.309], [4.666, 2.667, 17.901], [7.917, 7.681, 14.645], [6.986, 6.127, 16.539], [0.244, 2.622, 19.159], [0.76, 7.122, 11.486], [3.884, 1.246, 15.724], [3.958, 1.051, 19.734], [4.418, 7.011, 17.277], [9.465, 8.174, 19.95]]}, "run_times": ["melt and quench of 2 cells with the learned potential PET-MAD, 64 runs (174 atoms): 2,160 to 6,438 s each on 4 vCPUs (AMD EPYC, Intel Xeon).", "r²SCAN relaxation in VASP, 128 runs (174 atoms): 1,332 to 7,507 s each on 16 vCPUs (AMD EPYC, Intel Xeon).", "HSE06 single point in VASP, 4 runs (174 atoms): 1,498 to 1,744 s each on 16 vCPUs (AMD EPYC)."]}